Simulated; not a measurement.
{"conductor": "Al (fcc)", "boundary": "Σ3 (441)/(225)[1-10] asymmetric tilt boundary", "disorientation_deg": 60.0, "series": ["The resistance of grain boundaries in Al (fcc): the misorientation of the (111) twin, on other planes through [1-10]", "The resistance of the Σ3 (441)/(225)[1-10] asymmetric tilt boundary in cubic conductors"], "method": "Landauer transmission at zero bias between two semi-infinite perfect crystals, from plane-wave PAW DFT in our DFT code, in r²SCAN, PBEsol and LAK (the meta-GGA of Lebeda, Aschebrock and Kümmel), all on one structure. The junction's potential comes from a slab of 146 atoms, with about 15 Å or more of each crystal, k-points that span 38 Å or more, a Gaussian smearing of 0.1 eV and no search for lower electronic states. Each crystal's potential comes from a bulk run of its own. The plane waves fade out smoothly around 300 eV in r²SCAN, 300 eV in PBEsol and 570 eV in LAK. The conductance per area, G, is averaged over the electrons' energies at 300 K, with the atoms at rest, and is summed over 551 inequivalent k-points in r²SCAN, which the program refined. With G₁ and G₂ the perfect crystals' ballistic conductances, the specific resistance is 1/G − (1/G₁ + 1/G₂)/2, a formula that takes the arriving electrons' directions to be randomised. 1 fΩ m² is 10⁻¹⁵ Ω m². In r²SCAN, PBEsol and LAK we left out the program's second self-consistent run, at 300 K and on refined k-points.", "structure_found_by": "The clean boundary is flat, ordered and at 0 K. 1,034 trials on interatomic potentials, ranked by the learned potential PET-MAD, proposed its forms. r²SCAN relaxed the best in a periodic bicrystal, whose boundaries are about 14 Å apart, and this is the lowest that ended soundly, or the simplest that ties with it. It was then set between two perfect crystals at r²SCAN's lattice, which were held at the offset of that bicrystal's grains, and r²SCAN relaxed the 21 Å between them again, in a slab with about 7 Å or more of each.", "tests": "On 15 ordered grain boundaries in 11 conductors, 25 Å of each crystal in the slab changed the resistance by at most 0.5%. Relaxing a region about 10 Å thicker around each of those boundaries changed its resistance by at most 2%. As a second code, SIESTA with TBtrans repeated 200 of our smaller ordered boundaries in PBEsol, on the same structures and by the same formula. Of those, 95 had a guest, and 183 were drawn at random. It gave no result on 2 more. Our DFT code's whole resistance differed from SIESTA's by a median 1.3%, and by at most 20%.", "lab_check": "This method missed its lab check. As a share of what measured polycrystals show for each boundary crossed, which is itself uncertain by up to twofold, the median resistance of clean coincidence boundaries was about 90% in Al, 20% in Cu and 20% in Ni. Against less certain measurements it was about 50% in Au and 80% in Mo. Aluminium's coherent twin resisted 9 times as much as in its one measurement, in each of two programs. Earlier studies by this method missed too, as real boundaries in bulk metals resisted more than the calculated ones.", "results": {"r²SCAN": {"specific_resistance_fOhm_m2": 0.241, "conductance_per_fOhm_m2": 1.047, "perfect_crystal's_ballistic_conductance_per_fOhm_m2": {"lower grain": 1.37, "upper grain": 1.43}, "percent_of_channels_reflected": {"lower grain": 23.7, "upper grain": 26.8}, "percent_that_must_reflect_for_want_of_a_channel_at_the_same_wavevector_of_this_cell": {"lower grain": 6.0, "upper grain": 10.0}, "program's_estimate_of_the_k_sum's_error_in_the_conductance_percent": 0.5}, "PBEsol": {"specific_resistance_fOhm_m2": 0.22, "conductance_per_fOhm_m2": 1.117, "perfect_crystal's_ballistic_conductance_per_fOhm_m2": {"lower grain": 1.45, "upper grain": 1.51}, "percent_of_channels_reflected": {"lower grain": 23.1, "upper grain": 25.9}, "percent_that_must_reflect_for_want_of_a_channel_at_the_same_wavevector_of_this_cell": {"lower grain": 6.0, "upper grain": 9.0}, "program's_estimate_of_the_k_sum's_error_in_the_conductance_percent": 0.6}, "LAK": {"specific_resistance_fOhm_m2": 0.245, "conductance_per_fOhm_m2": 1.027, "perfect_crystal's_ballistic_conductance_per_fOhm_m2": {"lower grain": 1.34, "upper grain": 1.4}, "percent_of_channels_reflected": {"lower grain": 23.6, "upper grain": 26.7}, "percent_that_must_reflect_for_want_of_a_channel_at_the_same_wavevector_of_this_cell": {"lower grain": 7.0, "upper grain": 10.0}, "program's_estimate_of_the_k_sum's_error_in_the_conductance_percent": 0.5}}, "range_across_methods_as_percent_of_their_mean": 10.9, "resistivity_that_one_such_boundary_across_a_line_every_10_nm_would_add_uOhm_cm": {"r²SCAN": 2.41, "PBEsol": 2.2, "LAK": 2.45}, "copper_calculated_likewise": {"boundary": "Σ5 (210)[001] symmetric tilt boundary", "specific_resistance_fOhm_m2": {"r²SCAN": 0.142, "PBEsol": 0.14, "LAK": 0.146}, "this_boundary's_over_that": {"r²SCAN": 1.7, "PBEsol": 1.6, "LAK": 1.7}}, "the_boundary": {"about": "In r²SCAN, for the clean boundary in the periodic bicrystal. A bond joins atoms within 3.41 Å. An atom is disturbed if its neighbours lie, as a root mean square, over a tenth of the shortest bond from their places in either grain.", "lattice_constants_A": [3.995, 3.995, 3.995], "energy_J_m2": 0.287, "excess_volume_A3_per_A2": 0.21, "repeat's_area_A2": 45.8, "the_boundary's_plane_is": "no mirror or glide plane", "disturbed_atoms_per_nm2": 24.0, "net_bonds_missing_per_nm2": 8.7, "shortest_distances_A": {"bicrystal": {"Al–Al": 2.72}, "bulk": {"Al–Al": 2.82}}}, "its_electrons": {"method": "r²SCAN", "percent_reflected_at_0.15_eV_below_the_Fermi_level_at_it_and_0.15_eV_above": [23, 25, 26]}, "structure": {"repeat_in_the_plane_A": [[2.8246, 0.0, 0.0], [0.0, 16.2264, 0.0]], "lower_crystal": {"fills_the_heights_below_A": 4.603, "vectors_A": [[-2.8246, 0.0, 0.0], [0.0, -16.2264, 0.0], [1.4123, 6.1464, 0.3477]], "atoms_A": [["Al", 0.0, 0.0, 7.906]]}, "atoms_between_A": [["Al", 1.412, 9.591, 4.78], ["Al", 0.0, 15.747, 5.137], ["Al", 1.412, 5.65, 5.497], ["Al", 0.0, 11.802, 5.825], ["Al", 1.412, 1.742, 6.185], ["Al", 0.0, 7.852, 6.523], ["Al", 1.412, 14.027, 6.867], ["Al", 0.0, 3.954, 7.252], ["Al", 1.412, 10.068, 7.554], ["Al", 0.0, 0.027, 7.915], ["Al", 1.412, 6.152, 8.3], ["Al", 0.0, 12.298, 8.582], ["Al", 1.412, 2.245, 8.978], ["Al", 0.0, 8.346, 9.304], ["Al", 1.412, 14.526, 9.63], ["Al", 0.0, 4.462, 10.061], ["Al", 1.412, 10.578, 10.302], ["Al", 0.0, 0.543, 10.7], ["Al", 1.412, 6.62, 11.143], ["Al", 0.0, 12.79, 11.343], ["Al", 1.412, 2.822, 11.8], ["Al", 0.0, 8.832, 12.033], ["Al", 1.412, 14.997, 12.393], ["Al", 1.412, 11.003, 13.064], ["Al", 0.0, 5.186, 13.103], ["Al", 0.0, 0.987, 13.443], ["Al", 0.0, 13.181, 14.104], ["Al", 1.412, 8.273, 14.316], ["Al", 1.412, 3.198, 14.526], ["Al", 1.412, 15.38, 15.143], ["Al", 0.0, 10.567, 15.426], ["Al", 1.412, 5.808, 15.598], ["Al", 0.0, 1.337, 16.187], ["Al", 1.412, 12.818, 16.494], ["Al", 0.0, 8.084, 16.734], ["Al", 1.412, 3.503, 17.224], ["Al", 0.0, 15.037, 17.552], ["Al", 1.412, 10.338, 17.836], ["Al", 0.0, 5.703, 18.142], ["Al", 1.412, 1.018, 18.598], ["Al", 0.0, 12.565, 18.905], ["Al", 1.412, 7.901, 19.205], ["Al", 0.0, 3.244, 19.632], ["Al", 1.412, 14.787, 19.969], ["Al", 0.0, 10.112, 20.277], ["Al", 1.412, 5.462, 20.618], ["Al", 0.0, 0.784, 21.016], ["Al", 1.412, 12.33, 21.339], ["Al", 0.0, 7.667, 21.662], ["Al", 1.412, 3.002, 22.05], ["Al", 0.0, 14.543, 22.39], ["Al", 1.412, 9.87, 22.713], ["Al", 0.0, 5.214, 23.06], ["Al", 1.412, 0.534, 23.432], ["Al", 0.0, 12.083, 23.765], ["Al", 1.412, 7.413, 24.104], ["Al", 0.0, 2.746, 24.466], ["Al", 1.412, 14.29, 24.81], ["Al", 0.0, 9.615, 25.153], ["Al", 1.412, 4.947, 25.506]], "upper_crystal": {"fills_the_heights_above_A": 25.678, "vectors_A": [[2.8246, 0.0, 0.0], [0.0, 16.2264, 0.0], [-1.4123, -4.6712, 0.3477]], "atoms_A": [["Al", 0.0, -1.699, 22.375]]}}, "run_times": ["r²SCAN relaxation between two leads, in our DFT code (100 atoms): 11 s on one H100.", "r²SCAN transmission in our DFT code (146 atoms): 80 s on one H100.", "PBEsol transmission in our DFT code (146 atoms): 70 s on one H100.", "LAK transmission in our DFT code (146 atoms): 108 s on one H100."]}